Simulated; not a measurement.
{"formula": "K5TcO4F2", "space_group": "Amm2", "property": "effective masses", "method": {"name": "r²SCAN without spin–orbit coupling or phonons, as the bare bands' conductivity masses, averaged over each edge's carriers at 300 K", "program": "The DFT code and BoltzTraP2 26.3.1", "known_error": "We have no test on magnets or on bands as narrow as its holes', whose masses depend strongly on the functional, and whose real carriers often hop as small polarons."}, "notes": ["A carrier's mass is the harmonic mean over directions.", "The distance to the next band is the least at one k-point, among the states within 0.1 eV of the edge.", "The masses are averaged over magnetic domains.", "The moments are held in their order, which a real crystal may have lost at 300 K. Another order, even of nearly the same energy, can halve or double a heavy mass.", "The remaining notes are on the crystal's structure and ground state.", "r²SCAN can choose the wrong magnetic order, or give one to a crystal that really has none."], "caution": "Some of these results are doubtful; see the notes after them.", "values": {"electron_mass_mₑ": 1.2, "electron_masses_by_direction_mₑ": {"along b": 1.0, "along a": 1.1, "along c": 1.6}, "electron_density_of_states_mass_mₑ": 1.1, "effective_density_of_conduction_states_at_300_K_per_cm3": 3.1e+19, "distance_to_the_next_conduction_band_of_its_spin_eV": 0.24, "hole_mass_mₑ": 25, "hole_masses_by_direction_mₑ": {"along b": 17, "along a": 30, "along c": 39}, "hole_density_of_states_mass_mₑ": 12, "effective_density_of_valence_states_at_300_K_per_cm3": 1e+21, "distance_to_the_next_valence_band_of_its_spin_eV": 0.11}, "structure": {"cell": {"a": 7.675, "b": 9.726, "c": 6.283}, "sites": [["K", "2a", 0, 0, 0], ["K", "8f", 0.2589, 0.1879, 0.4878], ["Tc", "2b", 0.5, 0, -0.005], ["O", "4c", 0.3071, 0, 0.1664], ["O", "4e", 0.5, 0.1481, 0.8133], ["F", "4d", 0, 0.2119, 0.7507]], "relaxed_in": "r²SCAN", "starting_structure": "a calculated one from the Alexandria database"}, "ground_state": {"method": "r²SCAN", "program": "dft", "energy_above_hull_meV_per_atom": 5, "magnetic_order": "antiferromagnetic"}, "notes_on_the_results": {"notes": ["The gap of these bands, 1.44 eV, is well under HSE06's, 2.65, so their edges may be other states than the real ones, or have other shapes.", "The magnetic cell is twice as large as the crystal's primitive cell. That folds the bands, so the next band can be the same one, brought from another wavevector.", "The remaining notes are on the crystal's structure and ground state.", "Without a U, the gap in r²SCAN of a compound with moments on an open d shell can be several times too narrow."]}, "run_times": {"this_property": ["r²SCAN single point with band energies, 5 runs (24 atoms, 96 k-points, spin-polarised): from 93 s (bands at 109 k-points) to 2.9 min (bands at 320 k-points) on 16 vCPUs, summing to 11 min.", "BoltzTraP2, band interpolation and Boltzmann transport (24 atoms, 12 bands, 278 irreducible k-points): 4 s on 4 vCPUs (AMD EPYC).", "Together these used 2.9 vCPU-hours."]}}